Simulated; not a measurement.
{"formula": "Hf2Co3Zn", "space_group": "R-3m", "property": "plasma frequency and Fermi velocity", "method": {"name": "r²SCAN", "program": "The DFT code and BoltzTraP2 26.3.1", "known_error": "In our tests on 28 metals, its plasma frequencies missed the measured ones by 13% in the median and were mostly too high, most of all in the magnets Fe and FeSn, at 1.7 and 2.6 times the measured."}, "notes": ["BoltzTraP2 interpolated the bands from 670 irreducible k-points. The sums over the Fermi surface are at 300 K, without spin–orbit coupling. The plasma frequency is Drude's, unscreened. All electrons are taken to have one mean free path λ, which isn't calculated. Correlations that make electrons heavier are left out.", "These are the figures of the magnetic order that is given, and can change much with that order.", "The remaining notes are on the crystal's structure and ground state.", "r²SCAN puts the magnetic metals Cr, Fe and Co too low in energy beside many of their compounds, so one that has been made can seem unstable, most of all where that element is among its competing phases.", "r²SCAN can give a metal moments that are too large, or that the real one lacks, and can choose the wrong order."], "caution": "The crystal's structure or ground state is in some doubt; see the notes after the results.", "values": {"plasma_frequency_eV": 3.61, "rms_fermi_velocity_1e5_m_per_s": 3.03, "resistivity_times_mean_free_path_1e-16_ohm_m2": 13.2, "lowest_plasma_frequency_eV": 3.47, "highest_plasma_frequency_eV": 3.86, "resistivity_times_mean_free_path_along_best_axis_1e-16_ohm_m2": 11.7, "resistivity_times_mean_free_path_along_worst_axis_1e-16_ohm_m2": 14.2, "spin_polarisation_of_current_percent": 42}, "structure": {"cell": {"a": 4.881, "c": 12.491}, "sites": [["Hf", "6c", 0, 0, 0.3824], ["Co", "9d", 0.5, 0, 0.5], ["Zn", "3a", 0, 0, 0]], "relaxed_in": "r²SCAN", "starting_structure": "a calculated one from the Alexandria database"}, "ground_state": {"method": "r²SCAN", "program": "dft", "energy_above_hull_meV_per_atom": 63, "magnetic_order": "ferromagnetic", "kind_of_order_is_decided_in_this_method": false}, "notes_on_the_results": {"notes": ["The plasma frequency is 3.47 eV in the ab plane and 3.86 along c, with a root mean square of 3.61.", "The resistivity times λ is 14.2 × 10⁻¹⁶ Ω m² in the ab plane and 11.7 along c, with a harmonic mean of 13.2.", "The mean plasma frequency is 3.04 eV for the majority spin and 1.94 eV for the minority spin, which add in squares. In these sums the two spins have 0.26 and 0.52 states per eV and atom, with root-mean-square velocities of 4.43 and 1.99 × 10⁵ m/s. With one relaxation time, the current's spin polarisation is 42%, in favour of the majority spin.", "The remaining notes are on the crystal's structure and ground state.", "The magnetic order is undecided, since the lowest states are too close to rank with confidence."]}, "run_times": {"this_property": ["r²SCAN single point with band energies, 5 runs (6 atoms, 1,024 k-points, spin-polarised): from 13 s (bands at 111 k-points) to 47 s (bands at 320 k-points) on 16 vCPUs (AMD EPYC), summing to 2.0 min.", "BoltzTraP2, band interpolation and Boltzmann transport, 3 runs (6 atoms, 8 bands): from 6 s (111 irreducible k-points) to 8 s (670 irreducible k-points) on 4 vCPUs (Intel Xeon), summing to 20 s.", "Together these used 33 vCPU-minutes."]}}